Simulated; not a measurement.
{"series": "Ions by the loss of Cl from CHFₙCl, in the gas", "what_changes": "the number of F ligands, n", "about": "These values are gathered from the members' own records, and the series may have further members that aren't given here. A pair of members is compared in the methods that have both. The methods disagree on it if two put it in opposite orders, each by more than any stated margin, and it's otherwise too close to tell if one is within that margin. Signs are counted likewise. A percentage is null where the mean size is within the margin. Agreement between methods doesn't show that they're right.", "quantities": [{"quantity": "the threshold at 0 K of dissociative attachment, with the electron on what is lost, in eV", "methods_and_checks": ["A threshold is the least energy that an electron has to bring for the parts at rest, with no barrier or resonance calculated, and a negative one means that the step gives out energy. Single points in PySCF, in a triple-zeta basis with diffuse functions (quadruple zeta for CCSD(T)), on ωB97X-D3(BJ) structures, with a shared spin–orbit shift and, unless the value is vertical, zero-point energy. A member may never have been made. Each ion has the lowest form that any start reached. Other isomers weren't searched for, and may lie lower. Thresholds of attachment aren't checked against measurements."], "members": [{"member": "e⁻ + CHCl → CH + Cl⁻", "note": "The methods disagree on the spin of CHCl: the triplet is lower in PBE0-D3(BJ), by up to 0.04 eV. The relaxed CHCl is taken as the singlet in every method. In the reference determinant of CCSD(T), CHCl is a mixture of spins (⟨S²⟩ is 0.42, against 0.00 for a pure singlet), which makes CCSD(T) less sure.", "ωB97M-V": 0.51, "PBE0-D3(BJ)": 0.6, "r²SCAN-D4": 0.75, "B2GP-PLYP-D3(BJ)": 0.41, "CCSD(T)": 0.42}, {"member": "e⁻ + CHFCl → CHF + Cl⁻", "ωB97M-V": -0.16, "PBE0-D3(BJ)": 0.28, "r²SCAN-D4": 0.2, "B2GP-PLYP-D3(BJ)": -0.02, "CCSD(T)": -0.17}, {"member": "e⁻ + CHF2Cl → CHF2 + Cl⁻", "ωB97M-V": 0.12, "PBE0-D3(BJ)": 0.09, "r²SCAN-D4": -0.02, "B2GP-PLYP-D3(BJ)": 0.02, "CCSD(T)": 0.12}], "agreement": {"margin": 0.05, "all methods": {"on_each_member's_sign": {"agree": 1, "disagree": 1, "too_close_to_tell": 1}, "on_each_pair's_order": {"agree": 2, "disagree": 1}}, "PBE0-D3(BJ) against ωB97M-V": {"on_each_member's_sign": {"agree": 2, "disagree": 1}, "on_each_pair's_order": {"agree": 2, "disagree": 1}, "mean_difference": 0.167, "mean_absolute_difference_as_percent_of_the_mean_size": 70.9, "mean_absolute_difference_in_changes_between_members_as_percent_of_their_mean_size": 70.1}, "r²SCAN-D4 against ωB97M-V": {"on_each_member's_sign": {"agree": 1, "disagree": 1, "too_close_to_tell": 1}, "on_each_pair's_order": {"agree": 2, "disagree": 1}, "mean_difference": 0.153, "mean_absolute_difference_as_percent_of_the_mean_size": 93.7, "mean_absolute_difference_in_changes_between_members_as_percent_of_their_mean_size": 74.6}, "B2GP-PLYP-D3(BJ) against ωB97M-V": {"on_each_member's_sign": {"agree": 1, "disagree": 0, "too_close_to_tell": 2}, "on_each_pair's_order": {"agree": 2, "disagree": 0, "too_close_to_tell": 1}, "mean_difference": -0.02, "mean_absolute_difference_as_percent_of_the_mean_size": 43.0, "mean_absolute_difference_in_changes_between_members_as_percent_of_their_mean_size": 35.8}, "CCSD(T) against ωB97M-V": {"on_each_member's_sign": {"agree": 3, "disagree": 0}, "on_each_pair's_order": {"agree": 3, "disagree": 0}, "mean_difference": -0.0333, "mean_absolute_difference_as_percent_of_the_mean_size": 12.7, "mean_absolute_difference_in_changes_between_members_as_percent_of_their_mean_size": 13.4}}}, {"quantity": "the threshold at 0 K of dissociative ionisation, in eV", "methods_and_checks": ["A threshold is the least energy that an electron has to bring for the parts at rest, with no barrier or resonance calculated, and a negative one means that the step gives out energy. Single points in PySCF, in a triple-zeta basis with diffuse functions (quadruple zeta for CCSD(T)), on ωB97X-D3(BJ) structures, with a shared spin–orbit shift and, unless the value is vertical, zero-point energy. A member may never have been made. Each ion has the lowest form that any start reached. Other isomers weren't searched for, and may lie lower. The check that follows covers only the members that are marked as within it. On 16 measured thresholds of dissociative ionisation (of halomethanes, three hydrides and three carbonyls), ωB97M-V is off by a mean of 0.25 eV (2.1%), which passes the limit of 3% that was set beforehand, as do its trends."], "members": [{"member": "e⁻ + CHCl → CH⁺ + Cl + 2 e⁻", "note": "It's within the check. The methods disagree on the spin of CHCl: the triplet is lower in PBE0-D3(BJ), by up to 0.04 eV. The relaxed CHCl is taken as the singlet in every method. In the reference determinant of CCSD(T), CHCl is a mixture of spins (⟨S²⟩ is 0.42, against 0.00 for a pure singlet), which makes CCSD(T) less sure.", "ωB97M-V": 14.77, "PBE0-D3(BJ)": 15.11, "r²SCAN-D4": 15.27, "B2GP-PLYP-D3(BJ)": 14.7, "CCSD(T)": 14.53}, {"member": "e⁻ + CHF2Cl → CHF2⁺ + Cl + 2 e⁻", "note": "It's within the check.", "ωB97M-V": 12.3, "PBE0-D3(BJ)": 12.39, "r²SCAN-D4": 12.38, "B2GP-PLYP-D3(BJ)": 12.24, "CCSD(T)": 12.32}], "agreement": {"margin": 0.05, "all methods": {"on_each_member's_sign": {"agree": 2, "disagree": 0}, "on_each_pair's_order": {"agree": 1, "disagree": 0}}, "PBE0-D3(BJ) against ωB97M-V": {"on_each_member's_sign": {"agree": 2, "disagree": 0}, "on_each_pair's_order": {"agree": 1, "disagree": 0}, "mean_difference": 0.215, "mean_absolute_difference_as_percent_of_the_mean_size": 1.6, "mean_absolute_difference_in_changes_between_members_as_percent_of_their_mean_size": 10.1}, "r²SCAN-D4 against ωB97M-V": {"on_each_member's_sign": {"agree": 2, "disagree": 0}, "on_each_pair's_order": {"agree": 1, "disagree": 0}, "mean_difference": 0.29, "mean_absolute_difference_as_percent_of_the_mean_size": 2.1, "mean_absolute_difference_in_changes_between_members_as_percent_of_their_mean_size": 17.0}, "B2GP-PLYP-D3(BJ) against ωB97M-V": {"on_each_member's_sign": {"agree": 2, "disagree": 0}, "on_each_pair's_order": {"agree": 1, "disagree": 0}, "mean_difference": -0.065, "mean_absolute_difference_as_percent_of_the_mean_size": 0.5, "mean_absolute_difference_in_changes_between_members_as_percent_of_their_mean_size": 0.4}, "CCSD(T) against ωB97M-V": {"on_each_member's_sign": {"agree": 2, "disagree": 0}, "on_each_pair's_order": {"agree": 1, "disagree": 0}, "mean_difference": -0.11, "mean_absolute_difference_as_percent_of_the_mean_size": 1.0, "mean_absolute_difference_in_changes_between_members_as_percent_of_their_mean_size": 10.5}}}, {"quantity": "the threshold at 0 K of dissociative attachment, with the electron on what remains, in eV", "methods_and_checks": ["A threshold is the least energy that an electron has to bring for the parts at rest, with no barrier or resonance calculated, and a negative one means that the step gives out energy. Single points in PySCF, in a triple-zeta basis with diffuse functions (quadruple zeta for CCSD(T)), on ωB97X-D3(BJ) structures, with a shared spin–orbit shift and, unless the value is vertical, zero-point energy. A member may never have been made. Each ion has the lowest form that any start reached. Other isomers weren't searched for, and may lie lower. Thresholds of attachment aren't checked against measurements."], "members": [{"member": "e⁻ + CHCl → CH⁻ + Cl", "note": "The methods disagree on the spin of CHCl: the triplet is lower in PBE0-D3(BJ), by up to 0.04 eV. The relaxed CHCl is taken as the singlet in every method. In the reference determinant of CCSD(T), CHCl is a mixture of spins (⟨S²⟩ is 0.42, against 0.00 for a pure singlet), which makes CCSD(T) less sure.", "ωB97M-V": 2.86, "PBE0-D3(BJ)": 2.73, "r²SCAN-D4": 2.79, "B2GP-PLYP-D3(BJ)": 2.73, "CCSD(T)": 2.75}, {"member": "e⁻ + CHF2Cl → CHF2⁻ + Cl", "ωB97M-V": 2.96, "PBE0-D3(BJ)": 3.13, "r²SCAN-D4": 3.08, "B2GP-PLYP-D3(BJ)": 2.93, "CCSD(T)": 2.94}], "agreement": {"margin": 0.05, "all methods": {"on_each_member's_sign": {"agree": 2, "disagree": 0}, "on_each_pair's_order": {"agree": 1, "disagree": 0}}, "PBE0-D3(BJ) against ωB97M-V": {"on_each_member's_sign": {"agree": 2, "disagree": 0}, "on_each_pair's_order": {"agree": 1, "disagree": 0}, "mean_difference": 0.02, "mean_absolute_difference_as_percent_of_the_mean_size": 5.2, "mean_absolute_difference_in_changes_between_members_as_percent_of_their_mean_size": 300.0}, "r²SCAN-D4 against ωB97M-V": {"on_each_member's_sign": {"agree": 2, "disagree": 0}, "on_each_pair's_order": {"agree": 1, "disagree": 0}, "mean_difference": 0.025, "mean_absolute_difference_as_percent_of_the_mean_size": 3.3, "mean_absolute_difference_in_changes_between_members_as_percent_of_their_mean_size": 190.0}, "B2GP-PLYP-D3(BJ) against ωB97M-V": {"on_each_member's_sign": {"agree": 2, "disagree": 0}, "on_each_pair's_order": {"agree": 1, "disagree": 0}, "mean_difference": -0.08, "mean_absolute_difference_as_percent_of_the_mean_size": 2.7, "mean_absolute_difference_in_changes_between_members_as_percent_of_their_mean_size": 100.0}, "CCSD(T) against ωB97M-V": {"on_each_member's_sign": {"agree": 2, "disagree": 0}, "on_each_pair's_order": {"agree": 1, "disagree": 0}, "mean_difference": -0.065, "mean_absolute_difference_as_percent_of_the_mean_size": 2.2, "mean_absolute_difference_in_changes_between_members_as_percent_of_their_mean_size": 90.0}}}]}